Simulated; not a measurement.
{"material": "amorphous Zr₅₉Hf₂₃La₁₂Ti₆ oxide", "family": "amorphous high-κ oxides", "design": {"base": "Zr", "second": "La", "second_percent": 12, "third": "Hf", "third_percent": 23, "fourth": "Ti", "fourth_percent": 6, "nitrogen": 0}, "nominal_atomic_percent": {"Hf": 7.82, "La": 4.08, "O": 65.99, "Ti": 2.04, "Zr": 20.07}, "method": "The learned potential PET-MAD-S 1.6 cooled 6 melts of about 100 atoms (starting temperature 3700 to 4500 K) at 82 to 99 K/ps, with its pressure corrected to DFT's, to 45% of their starting temperature, and then to 300 K in a few ps. r²SCAN+rVV10 then relaxed each glass's atoms and volume at 0 K. Springs kept the hot anions from pairing. So fast a quench leaves more disorder than a real glass has, and the composition may really crystallise or unmix. VASP then calculated the cells in r²SCAN+rVV10 at one k-point, without spin. A cell counts as relaxed if no force is over 0.15 eV/Å. A learned potential proposes how the ions follow a strain or a field, and directions in which it slides are pinned. That can leave one cell's modulus a fifth too high. The moduli are Voigt's averages, an upper bound. Neighbours are counted within 1.32 times the cation's usual distance to its three nearest anions, and their means are over the cations. The mean bond length averages each kind of bond's median. The formation energy is from the elements' crystals and molecules, whose runs had their own cutoff and k-meshes, with no correction. The electrons' responses are plain r²SCAN's. The spectrum is of independent electrons on a finer mesh, with the empty bands raised by HSE06's shift. Tauc's line is fitted where α is 30,000 to 200,000 per cm, and no gap is given where it ends well below the cells' lowest transitions. The index is at 633 nm, from ε∞ in a finite field, with that spectrum's dispersion.", "check_against_measurements": {"summary": "Against measurements on dense films and bulk glasses of oxides and oxynitrides, this method's mean error, and its root-mean-square error in a change, were: density 1% low and 5% (45 cases); Young's modulus 18% low and 21% (29 cases); index 1% high and 3% (34 cases); dielectric constant κ 3% low and 37% (76 cases); Tauc gap 13% low and 23% (31 cases, and 1 with no value). Over amorphous materials of all sorts, they were 1% high and 2% for 50 bond lengths, and 1% high and 13% for 53 coordination numbers. No formation energy or thermal conductivity was compared.", "properties": {"density": {"bar": "met", "least_change_taken_as_resolved": "12%"}, "Young's modulus": {"bar": "missed, with an error in a change of 21% (23% among films), against a bar of 11% and 64% for predicting no change", "least_change_taken_as_resolved": "26%"}, "refractive index": {"bar": "missed, with an error in a change of 4.1% among films, against a bar of 3.5% and 19% for predicting no change", "least_change_taken_as_resolved": "7%"}, "dielectric constant κ": {"bar": "missed, with an error in a change of 37% (45% among films), against a bar of 15% and 90% for predicting no change", "least_change_taken_as_resolved": "57%"}, "Tauc gap": {"bar": "missed, with an error in a change of 23%, against a bar of 9% and 39% for predicting no change", "least_change_taken_as_resolved": "26%"}, "mean bond length": {"bar": "missed, with an error in a change of 2.7% among films, against a bar of 2% and 22% for predicting no change", "least_change_taken_as_resolved": "4%"}, "mean coordination number": {"bar": "missed, with an error in a change of 13% (15% among films), against a bar of 10% and 69% for predicting no change", "least_change_taken_as_resolved": "17%"}}}, "known_limit": "In the comparison with measurements, five of nine films with much La or Zr had a calculated κ of 1.6 to 1.8 times the measured one, though two of LaLuO₃ had a third too little. So a rise in κ that comes from adding either may not be real.", "density_g_per_cm3": {"mean": 6.564, "standard_error": 0.058, "cells": 6}, "youngs_modulus_gpa": {"mean": 136.421, "standard_error": 4.905, "cells": 5}, "refractive_index": {"mean": 2.175, "standard_error": 0.011, "cells": 4}, "static_dielectric_constant": {"mean": 23.113, "standard_error": 1.381, "cells": 4}, "tauc_gap_ev": {"mean": 4.709, "standard_error": 0.022, "cells": 4}, "mean_coordination": {"mean": 6.734, "standard_error": 0.071, "cells": 6}, "mean_bond_length_angstrom": {"mean": 2.178, "standard_error": 0.006, "cells": 6}, "formation_energy_ev_per_atom": {"mean": -3.687, "standard_error": 0.005, "cells": 6}, "reuss_lower_bound_on_youngs_modulus_gpa": 128.395, "neighbours": {"Hf": {"O": {"number": 6.553, "median_distance_angstrom": 2.112}}, "La": {"O": {"number": 8.292, "median_distance_angstrom": 2.52}}, "O": {"Hf": {"number": 0.782, "median_distance_angstrom": 2.112}, "La": {"number": 0.505, "median_distance_angstrom": 2.52}, "Ti": {"number": 0.178, "median_distance_angstrom": 1.954}, "Zr": {"number": 2.005, "median_distance_angstrom": 2.137}}, "Ti": {"O": {"number": 5.833, "median_distance_angstrom": 1.954}}, "Zr": {"O": {"number": 6.583, "median_distance_angstrom": 2.137}}}, "spectrum": {"note": "Near and below the gap it includes the defect states that so fast a quench leaves.", "photon_energy_ev": [3.7, 4.2, 4.7, 5.2, 5.7, 6.2, 6.7, 7.2, 7.7], "epsilon_2": [0.0, 0.0, 0.022, 0.306, 0.939, 2.008, 3.371, 4.678, 5.439]}, "notes_on_the_results": {"remarks": ["Cell 1 gave no elastic constants. They came out unstable, which this method's noise can cause.", "HSE06's highest filled and lowest empty levels at Γ, which may be a defect's, lie 4.66, 4.78, 4.55, 4.58 eV apart in the cells. It puts the six levels on each side of the gap 1.19 eV further apart, on average, than r²SCAN does.", "Tauc's line is fitted to the cells' mean r²SCAN spectrum of independent electrons, raised by that much, where α is 30,000 to 200,000 cm⁻¹. α first reaches 10,000 cm⁻¹ at 4.95 eV and 100,000 cm⁻¹ at 5.70 eV.", "The cells' own indices are 2.166, 2.208, 2.160, 2.165, and those cells' mean density is 6.548 g/cm³."]}, "run_times": ["melt and quench on the learned potential PET-MAD-S 1.6 (with VASP's single points, to correct its pressure), 6 runs (97 to 100 atoms): 7,503 to 8,374 s each on 4 vCPUs (AMD EPYC).", "r²SCAN+rVV10 relaxation in VASP, 6 runs (97 to 100 atoms): 539 to 2,228 s each on 16 vCPUs (AMD EPYC).", "r²SCAN response to a field in VASP, 4 runs (100 atoms): 1,664 to 3,514 s each on 16 vCPUs (AMD EPYC, Intel Xeon).", "r²SCAN+rVV10 force constants in VASP, 4 runs (100 atoms): 851 to 1,089 s each on 16 vCPUs (AMD EPYC).", "r²SCAN+rVV10 elastic constants in VASP, with no result: 1,502 s on 16 vCPUs (AMD EPYC).", "HSE06 levels in VASP, 4 runs (100 atoms): 277 to 486 s each on 16 vCPUs (AMD EPYC, Intel Xeon).", "r²SCAN optical spectrum in VASP, 4 runs (100 atoms): 854 to 1,367 s each on 16 vCPUs (AMD EPYC).", "r²SCAN+rVV10 elastic constants in VASP, 5 runs (97 to 100 atoms): 1,263 to 2,265 s each on 16 vCPUs (AMD EPYC)."]}